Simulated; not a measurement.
{"formula": "SrMg3SiN4", "space_group": "I4_1/a", "property": "point defect", "of": {"defect": "P on Si's site"}, "method": {"name": "HSE06 supercell at one k-point, with the atoms held where r²SCAN left them after a search in PBEsol, and corrected for its size", "program": "VASP 6.6.1, with our DFT code for the band gap and the permittivities, and pydefect 0.10.1 for the correction"}, "notes": ["Charges from +1 to −1 were calculated, in a supercell of 72 atoms whose images lie 10.6 Å apart. There, at one mean-value k-point, away from Γ, VASP relaxed eleven defect structures with PBEsol, and then, with r²SCAN, the best at each charge that the defect held. A relaxation stops, often at its first step in the second functional, once it is predicted to gain under 4 meV more in the first or 8 meV in the second, and that gain is counted. One that runs out of steps may have up to 50 meV left. The size correction (after Kumagai and Oba) uses a static permittivity of 16.7 to 17.1 by axis.", "Only the nearest neighbours are listed, so longer bonds may be left out.", "The remaining notes are on the crystal's structure and ground state.", "The gap in r²SCAN is typically 20 to 30% too narrow, by our tests."], "caution": "Some of these results are doubtful; see the notes after them.", "values": {"host_band_gap_eV": 3.76, "stable_charges": [1, 0, -1], "transition_levels": [{"charges": "+1/0", "above_valence_band_eV": 3.41, "below_conduction_band_eV": 0.36}, {"charges": "0/-1", "above_valence_band_eV": 3.61, "below_conduction_band_eV": 0.15}]}, "structure": {"origin_choice": 2, "cell": {"a": 11.519, "c": 13.543}, "sites": [["Sr", "16f", 0.2393, 0.0113, 0.3248], ["Mg", "16f", 0.0032, 0.3898, 0.8204], ["Mg", "16f", 0.0213, 0.4104, 0.5604], ["Mg", "16f", 0.0264, 0.4044, 0.0621], ["Si", "16f", 0.0358, 0.427, 0.3064], ["N", "16f", 0.0436, 0.096, 0.4171], ["N", "16f", 0.0531, 0.0767, 0.2001], ["N", "16f", 0.0804, 0.0749, 0.6856], ["N", "16f", 0.0934, 0.086, 0.9485]], "relaxed_in": "r²SCAN", "starting_structure": "a measured one from the Crystallography Open Database"}, "ground_state": {"method": "r²SCAN", "program": "our DFT code", "energy_above_hull_meV_per_atom": 0, "magnetic_order": "none"}, "notes_on_the_results": {"notes": ["VASP then ran HSE06 on three of the defect's structures and on the perfect cell, with the atoms held. Those are the states that were stable in r²SCAN or might become so, and the hybrid hasn't tested any other charge. The valence-band top is the perfect cell's highest level, moved by r²SCAN's step from its k-point to the true top, and the gap of 3.8 eV is HSE06's by our DFT code.", "As the Fermi level rises through the gap, the defect's charge goes from +1 to 0, then −1. (+1/0) lies 3.41 eV above the valence-band top and 0.36 eV below the conduction-band bottom. (0/−1) lies 3.61 eV above the valence-band top and 0.15 eV below the conduction-band bottom.", "Counting from the valence-band top, the study from r²SCAN's energies, in the same gap, has (+1/0) at 3.42 eV; (0/−1) at 3.75 eV.", "At a charge of +1, it has 4 N at 1.68 Å, where Si had 4 N at 1.77 Å. At a charge of 0, with one unpaired electron and 65% of the atoms' spin on four N and two Mg, it has 4 N at 1.67 Å, where Si had 4 N at 1.77 Å. At a charge of −1, it has 4 N at 1.65 to 1.68 Å, where Si had 4 N at 1.77 Å.", "The charge 0 is stable by only 0.10 eV, which is within this method's error, so it may not be stable at all. HSE06 often makes so wide a gap too narrow, by a few tenths of an eV or, in the widest, by over 2 eV, so levels may lie further from one edge or both than is given, and one just inside the true gap may be missed."], "on_the_method": {"known_error": "Twenty donors' levels were 0.13 eV from measured ones on average, but the eight deeper than 0.1 eV were 0.3 off and the worst 1.2."}}, "run_times": {"this_property": ["Our DFT code, r²SCAN single point (72 atoms, 16 k-points): 28 s on 4 vCPUs (Intel Xeon 6975P-C).", "Our DFT code, HSE06 single point with band energies (72 atoms, 2×2×2 k-mesh, bands at 2 k-points): 3.5 min on 32 vCPUs (AMD EPYC).", "Our DFT code, r²SCAN single point with band energies (72 atoms, 3×3×3 k-mesh, bands at 4 k-points): 13 s on 16 vCPUs (AMD EPYC).", "Our DFT code, r²SCAN DFPT Γ-point phonons, permittivity and Born charges with their ground state (72 atoms, 16 k-points, further k-points of its own for the field's response): 5.7 min on 16 vCPUs (AMD EPYC).", "pydefect, finite-size charge corrections, 12 runs: 2 to 3 s each on 4 vCPUs (AMD EPYC), summing to 31 s.", "Its runs, timed or not, include those on the perfect crystal, and the semilocal search for the defect's structures."]}}